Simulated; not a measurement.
{"series": "HfO2 with n Ba on cation sites and n anion vacancies, in a cell of 32 formula units, as a (111) film at 0% strain", "what_changes": "the number n", "about": "These values are gathered from the members' own records, and the series may have further members that aren't given here. A pair of members is compared in the methods that have both. The methods disagree on it if two put it in opposite orders, each by more than any stated margin, and it's otherwise too close to tell if one is within that margin. Signs are counted likewise. A percentage is null where the mean size is within the margin. Agreement between methods doesn't show that they're right.", "quantities": [{"quantity": "the monoclinic (P2₁/c) phase's energy over that of the polar phase in the film's named orientation, in meV per formula unit", "methods_and_checks": ["DFT, from structures that the learned potential PET-MAD proposed. Each semilocal functional has its own relaxations, and any other method is a single point on those of r²SCAN+rVV10. A film is a bulk cell, strained from its own composition's stress-free polar phase. This phase takes its lowest orientation on that plane in r²SCAN+rVV10, while the polar one that it's set against isn't turned. The other methods mostly keep that orientation, which needn't be their lowest. The nearest checks against measurements follow, for r²SCAN+rVV10. The tetragonal phase's energy over the monoclinic's at 0 K, against the heats of that change in hot HfO2 and ZrO2: 28% too high on 2 values (mark 30%); the change is 98% off. This missed our marks. Whether the dopants with which one lab found a high remanent polarisation (Y, La, Sr, Ba, Nd, Sm and Er) favour polar over monoclinic HfO2, at 6.25%, more than those with a low one (Al, Ga, In, Mg, Co and Ni): 42 of 42 pairs go the right way. This met our marks. The order within either group wasn't tested. Which way HfO2's phases move with more Y, Sr, Ba, Mg or Ce, against experiment: 5 of 6 go the right way. This met our marks. The wrong one is Mg's."], "members": [{"member": "n = 0 (Hf32O64)", "note": "Its own record lists a doubt. The cell that is listed as the monoclinic phase is strongly distorted, and lies 28% of the way to the tetragonal phase.", "r²SCAN": 24.4, "PBEsol": 35.7, "LDA": 58.4, "HSE06": 9.7}, {"member": "n = 1 (Hf31BaO63)", "note": "A cell that was begun as the Pbcn phase ended nearest to the monoclinic one, 14.6 meV per formula unit lower in r²SCAN+rVV10, and isn't counted. Its own record lists a doubt. The cell that is listed as the monoclinic phase is strongly distorted, and lies 27% of the way to the polar phase.", "r²SCAN": 33.0, "PBEsol": 43.2, "LDA": 65.8, "HSE06": 17.1}, {"member": "n = 2 (Hf30Ba2O62)", "note": "Its own record lists a doubt. The cell that is listed as the monoclinic phase is strongly distorted, and lies 34% of the way to the tetragonal phase.", "r²SCAN": 5.2, "PBEsol": 14.6, "LDA": 32.9, "HSE06": -7.8}]}, {"quantity": "the tetragonal (P4₂/nmc) phase's energy over that of the polar phase in the film's named orientation, in meV per formula unit", "methods_and_checks": ["DFT, from structures that the learned potential PET-MAD proposed. Each semilocal functional has its own relaxations, and any other method is a single point on those of r²SCAN+rVV10. A film is a bulk cell, strained from its own composition's stress-free polar phase. This phase takes its lowest orientation on that plane in r²SCAN+rVV10, while the polar one that it's set against isn't turned. The other methods mostly keep that orientation, which needn't be their lowest. The nearest checks against measurements follow, for r²SCAN+rVV10. The tetragonal phase's energy over the monoclinic's at 0 K, against the heats of that change in hot HfO2 and ZrO2: 28% too high on 2 values (mark 30%); the change is 98% off. This missed our marks. Whether the dopants with which one lab found a high remanent polarisation (Y, La, Sr, Ba, Nd, Sm and Er) favour polar over monoclinic HfO2, at 6.25%, more than those with a low one (Al, Ga, In, Mg, Co and Ni): 42 of 42 pairs go the right way. This met our marks. The order within either group wasn't tested. Which way HfO2's phases move with more Y, Sr, Ba, Mg or Ce, against experiment: 5 of 6 go the right way. This met our marks. The wrong one is Mg's."], "members": [{"member": "n = 0 (Hf32O64)", "r²SCAN+rVV10": 81.8, "r²SCAN": 83.0, "PBEsol": 75.9, "LDA": 69.6, "HSE06": 77.7}, {"member": "n = 1 (Hf31BaO63)", "note": "Its own record lists a doubt. The cell that is listed as tetragonal is so only on average. It has distorted with the cell's own period, and only 52% of the Hf and Zr that could have eight bonds keep them. An undistorted tetragonal phase would lie higher.", "r²SCAN+rVV10": 51.1, "r²SCAN": 53.4, "PBEsol": 44.2, "LDA": 37.3, "HSE06": 46.7}, {"member": "n = 2 (Hf30Ba2O62)", "note": "Its own record lists a doubt. The cell that is listed as tetragonal is so only on average. It has distorted with the cell's own period, and only 36% of the Hf and Zr that could have eight bonds keep them. An undistorted tetragonal phase would lie higher.", "r²SCAN": 7.5, "PBEsol": 1.6, "LDA": -1.4, "HSE06": -2.8}]}, {"quantity": "the best-oriented polar phase's energy over that of the polar phase in the film's named orientation, in meV per formula unit", "methods_and_checks": ["DFT, from structures that the learned potential PET-MAD proposed. Each semilocal functional has its own relaxations, and any other method is a single point on those of r²SCAN+rVV10. A film is a bulk cell, strained from its own composition's stress-free polar phase. This phase takes its lowest orientation on that plane in r²SCAN+rVV10, while the polar one that it's set against isn't turned. The other methods mostly keep that orientation, which needn't be their lowest. The nearest checks against measurements follow, for r²SCAN+rVV10. The tetragonal phase's energy over the monoclinic's at 0 K, against the heats of that change in hot HfO2 and ZrO2: 28% too high on 2 values (mark 30%); the change is 98% off. This missed our marks. Whether the dopants with which one lab found a high remanent polarisation (Y, La, Sr, Ba, Nd, Sm and Er) favour polar over monoclinic HfO2, at 6.25%, more than those with a low one (Al, Ga, In, Mg, Co and Ni): 42 of 42 pairs go the right way. This met our marks. The order within either group wasn't tested. Which way HfO2's phases move with more Y, Sr, Ba, Mg or Ce, against experiment: 5 of 6 go the right way. This met our marks. The wrong one is Mg's."], "members": [{"member": "n = 0 (Hf32O64)", "r²SCAN+rVV10": 0.0, "r²SCAN": 0.0, "PBEsol": 0.0, "LDA": 0.0, "HSE06": 0.0}, {"member": "n = 1 (Hf31BaO63)", "r²SCAN+rVV10": 0.0, "r²SCAN": 0.0, "PBEsol": 0.0, "LDA": 0.0, "HSE06": 0.0}, {"member": "n = 2 (Hf30Ba2O62)", "r²SCAN+rVV10": 0.0, "r²SCAN": 0.0, "PBEsol": 0.0, "LDA": 0.0, "HSE06": 0.0}], "agreement": {"margin": 2.0, "all methods": {"on_each_member's_sign": {"agree": 0, "disagree": 0, "too_close_to_tell": 3}, "on_each_pair's_order": {"agree": 0, "disagree": 0, "too_close_to_tell": 3}}, "r²SCAN against r²SCAN+rVV10": {"on_each_member's_sign": {"agree": 0, "disagree": 0, "too_close_to_tell": 3}, "on_each_pair's_order": {"agree": 0, "disagree": 0, "too_close_to_tell": 3}, "mean_difference": 0.0, "mean_absolute_difference_as_percent_of_the_mean_size": null, "mean_absolute_difference_in_changes_between_members_as_percent_of_their_mean_size": null}, "PBEsol against r²SCAN+rVV10": {"on_each_member's_sign": {"agree": 0, "disagree": 0, "too_close_to_tell": 3}, "on_each_pair's_order": {"agree": 0, "disagree": 0, "too_close_to_tell": 3}, "mean_difference": 0.0, "mean_absolute_difference_as_percent_of_the_mean_size": null, "mean_absolute_difference_in_changes_between_members_as_percent_of_their_mean_size": null}, "LDA against r²SCAN+rVV10": {"on_each_member's_sign": {"agree": 0, "disagree": 0, "too_close_to_tell": 3}, "on_each_pair's_order": {"agree": 0, "disagree": 0, "too_close_to_tell": 3}, "mean_difference": 0.0, "mean_absolute_difference_as_percent_of_the_mean_size": null, "mean_absolute_difference_in_changes_between_members_as_percent_of_their_mean_size": null}, "HSE06 against r²SCAN+rVV10": {"on_each_member's_sign": {"agree": 0, "disagree": 0, "too_close_to_tell": 3}, "on_each_pair's_order": {"agree": 0, "disagree": 0, "too_close_to_tell": 3}, "mean_difference": 0.0, "mean_absolute_difference_as_percent_of_the_mean_size": null, "mean_absolute_difference_in_changes_between_members_as_percent_of_their_mean_size": null}}}, {"quantity": "the polar phase's gap, in eV", "methods_and_checks": ["DFT, from structures that the learned potential PET-MAD proposed. Each semilocal functional has its own relaxations, and any other method is a single point on those of r²SCAN+rVV10. A film is a bulk cell, strained from its own composition's stress-free polar phase. The gap counts a defect's level. The nearest checks against measurements follow. The HSE06 gap, against a film of Hf0.5Zr0.5O2: 6% too high on 1 value (mark 10%). This met our marks."], "members": [{"member": "n = 0 (Hf32O64)", "r²SCAN+rVV10": 4.98, "r²SCAN": 4.98, "PBEsol": 4.38, "LDA": 4.37, "HSE06": 6.14}, {"member": "n = 1 (Hf31BaO63)", "r²SCAN+rVV10": 4.5, "r²SCAN": 4.52, "PBEsol": 3.93, "LDA": 3.91, "HSE06": 5.58}, {"member": "n = 2 (Hf30Ba2O62)", "r²SCAN+rVV10": 4.37, "r²SCAN": 4.41, "PBEsol": 3.81, "LDA": 3.78, "HSE06": 5.44}], "agreement": {"margin": 0.03, "all methods": {"on_each_member's_sign": {"agree": 3, "disagree": 0}, "on_each_pair's_order": {"agree": 3, "disagree": 0}}, "r²SCAN against r²SCAN+rVV10": {"on_each_member's_sign": {"agree": 3, "disagree": 0}, "on_each_pair's_order": {"agree": 3, "disagree": 0}, "mean_difference": 0.02, "mean_absolute_difference_as_percent_of_the_mean_size": 0.4, "mean_absolute_difference_in_changes_between_members_as_percent_of_their_mean_size": 6.6}, "PBEsol against r²SCAN+rVV10": {"on_each_member's_sign": {"agree": 3, "disagree": 0}, "on_each_pair's_order": {"agree": 3, "disagree": 0}, "mean_difference": -0.577, "mean_absolute_difference_as_percent_of_the_mean_size": 12.5, "mean_absolute_difference_in_changes_between_members_as_percent_of_their_mean_size": 6.6}, "LDA against r²SCAN+rVV10": {"on_each_member's_sign": {"agree": 3, "disagree": 0}, "on_each_pair's_order": {"agree": 3, "disagree": 0}, "mean_difference": -0.597, "mean_absolute_difference_as_percent_of_the_mean_size": 12.9, "mean_absolute_difference_in_changes_between_members_as_percent_of_their_mean_size": 3.3}, "HSE06 against r²SCAN+rVV10": {"on_each_member's_sign": {"agree": 3, "disagree": 0}, "on_each_pair's_order": {"agree": 3, "disagree": 0}, "mean_difference": 1.1, "mean_absolute_difference_as_percent_of_the_mean_size": 23.9, "mean_absolute_difference_in_changes_between_members_as_percent_of_their_mean_size": 14.8}}}, {"quantity": "the barrier to uniform reversal by the tetragonal structure, in meV per formula unit", "methods_and_checks": ["DFT, from structures that the learned potential PET-MAD proposed. Each semilocal functional has its own relaxations, and any other method is a single point on those of r²SCAN+rVV10. A film is a bulk cell, strained from its own composition's stress-free polar phase. A barrier is its top over the starting state, so it leaves out the larger climb from any lower structure on the way. Barriers have no measured values. The nearest checks against measurements follow, for r²SCAN+rVV10. The steepest slope of a uniform reversal's energy against its polarisation, on the route where it's least, against the coercive fields along c of (111) HfO2 films with Ce, Y or Zr: 7.7 times as large on 5 values (mark 50%). This missed our marks. Films switch by nuclei and moving walls."], "members": [{"member": "n = 0 (Hf32O64)", "r²SCAN+rVV10": 86.2, "r²SCAN": 85.0, "PBEsol": 80.4, "LDA": 79.7, "HSE06": 81.0}, {"member": "n = 1 (Hf31BaO63)", "r²SCAN+rVV10": 78.5, "r²SCAN": 73.8, "PBEsol": 70.9, "LDA": 74.7, "HSE06": 69.0}, {"member": "n = 2 (Hf30Ba2O62)", "note": "No value, as the reversed state relaxed to a structure nearer to the tetragonal phase."}], "agreement": {"margin": 2.0, "all methods": {"on_each_member's_sign": {"agree": 2, "disagree": 0}, "on_each_pair's_order": {"agree": 1, "disagree": 0}}, "r²SCAN against r²SCAN+rVV10": {"on_each_member's_sign": {"agree": 2, "disagree": 0}, "on_each_pair's_order": {"agree": 1, "disagree": 0}, "mean_difference": -2.95, "mean_absolute_difference_as_percent_of_the_mean_size": 3.6, "mean_absolute_difference_in_changes_between_members_as_percent_of_their_mean_size": 45.5}, "PBEsol against r²SCAN+rVV10": {"on_each_member's_sign": {"agree": 2, "disagree": 0}, "on_each_pair's_order": {"agree": 1, "disagree": 0}, "mean_difference": -6.7, "mean_absolute_difference_as_percent_of_the_mean_size": 8.1, "mean_absolute_difference_in_changes_between_members_as_percent_of_their_mean_size": 23.4}, "LDA against r²SCAN+rVV10": {"on_each_member's_sign": {"agree": 2, "disagree": 0}, "on_each_pair's_order": {"agree": 1, "disagree": 0}, "mean_difference": -5.15, "mean_absolute_difference_as_percent_of_the_mean_size": 6.3, "mean_absolute_difference_in_changes_between_members_as_percent_of_their_mean_size": 35.1}, "HSE06 against r²SCAN+rVV10": {"on_each_member's_sign": {"agree": 2, "disagree": 0}, "on_each_pair's_order": {"agree": 1, "disagree": 0}, "mean_difference": -7.35, "mean_absolute_difference_as_percent_of_the_mean_size": 8.9, "mean_absolute_difference_in_changes_between_members_as_percent_of_their_mean_size": 55.8}}}, {"quantity": "the barrier to uniform reversal across the cation planes, in meV per formula unit", "methods_and_checks": ["DFT, from structures that the learned potential PET-MAD proposed. Each semilocal functional has its own relaxations, and any other method is a single point on those of r²SCAN+rVV10. A film is a bulk cell, strained from its own composition's stress-free polar phase. A barrier is its top over the starting state, so it leaves out the larger climb from any lower structure on the way. Barriers have no measured values. The nearest checks against measurements follow, for r²SCAN+rVV10. The steepest slope of a uniform reversal's energy against its polarisation, on the route where it's least, against the coercive fields along c of (111) HfO2 films with Ce, Y or Zr: 7.7 times as large on 5 values (mark 50%). This missed our marks. Films switch by nuclei and moving walls."], "members": [{"member": "n = 0 (Hf32O64)", "r²SCAN+rVV10": 171.1, "r²SCAN": 184.4, "PBEsol": 173.4, "LDA": 171.7, "HSE06": 200.3}, {"member": "n = 1 (Hf31BaO63)", "r²SCAN+rVV10": 158.3, "r²SCAN": 169.6, "PBEsol": 157.9, "LDA": 155.0, "HSE06": 183.0}, {"member": "n = 2 (Hf30Ba2O62)", "r²SCAN+rVV10": 138.2, "r²SCAN": 146.9, "PBEsol": 137.0, "LDA": 136.5, "HSE06": 157.8}], "agreement": {"margin": 2.0, "all methods": {"on_each_member's_sign": {"agree": 3, "disagree": 0}, "on_each_pair's_order": {"agree": 3, "disagree": 0}}, "r²SCAN against r²SCAN+rVV10": {"on_each_member's_sign": {"agree": 3, "disagree": 0}, "on_each_pair's_order": {"agree": 3, "disagree": 0}, "mean_difference": 11.1, "mean_absolute_difference_as_percent_of_the_mean_size": 7.1, "mean_absolute_difference_in_changes_between_members_as_percent_of_their_mean_size": 14.0}, "PBEsol against r²SCAN+rVV10": {"on_each_member's_sign": {"agree": 3, "disagree": 0}, "on_each_pair's_order": {"agree": 3, "disagree": 0}, "mean_difference": 0.233, "mean_absolute_difference_as_percent_of_the_mean_size": 0.8, "mean_absolute_difference_in_changes_between_members_as_percent_of_their_mean_size": 10.6}, "LDA against r²SCAN+rVV10": {"on_each_member's_sign": {"agree": 3, "disagree": 0}, "on_each_pair's_order": {"agree": 3, "disagree": 0}, "mean_difference": -1.47, "mean_absolute_difference_as_percent_of_the_mean_size": 1.2, "mean_absolute_difference_in_changes_between_members_as_percent_of_their_mean_size": 11.9}, "HSE06 against r²SCAN+rVV10": {"on_each_member's_sign": {"agree": 3, "disagree": 0}, "on_each_pair's_order": {"agree": 3, "disagree": 0}, "mean_difference": 24.5, "mean_absolute_difference_as_percent_of_the_mean_size": 15.7, "mean_absolute_difference_in_changes_between_members_as_percent_of_their_mean_size": 29.2}}}, {"quantity": "the barrier on the lowest free path found, in meV per formula unit", "methods_and_checks": ["DFT, from structures that the learned potential PET-MAD proposed. Each semilocal functional has its own relaxations, and any other method is a single point on those of r²SCAN+rVV10. A film is a bulk cell, strained from its own composition's stress-free polar phase. A barrier is its top over the starting state, so it leaves out the larger climb from any lower structure on the way. On a free path the rows of atoms needn't reverse in step, so its barrier depends on the cell's size. The main method is r²SCAN+rVV10. The other methods have only the saddle that is highest in the main one. Barriers have no measured values. The nearest checks against measurements follow, for r²SCAN+rVV10. The steepest slope of a uniform reversal's energy against its polarisation, on the route where it's least, against the coercive fields along c of (111) HfO2 films with Ce, Y or Zr: 7.7 times as large on 5 values (mark 50%). This missed our marks. Films switch by nuclei and moving walls."], "members": [{"member": "n = 0 (Hf32O64)", "r²SCAN+rVV10": 62.4, "r²SCAN": 66.7, "PBEsol": 61.2, "LDA": 61.1}, {"member": "n = 1 (Hf31BaO63)", "r²SCAN+rVV10": 51.7, "r²SCAN": 50.5, "LDA": 50.6, "HSE06": 48.1}, {"member": "n = 2 (Hf30Ba2O62)", "note": "Not every route had a reversed state to search towards.", "r²SCAN+rVV10": 25.0, "r²SCAN": 29.9, "PBEsol": 26.1, "LDA": 24.5, "HSE06": 31.3}]}, {"quantity": "the polarisation that reverses by the tetragonal structure, in μC/cm²", "methods_and_checks": ["DFT, from structures that the learned potential PET-MAD proposed. Each semilocal functional has its own relaxations, and any other method is a single point on those of r²SCAN+rVV10. A film is a bulk cell, strained from its own composition's stress-free polar phase. The nearest checks against measurements follow, for r²SCAN+rVV10. The polarisation by the tetragonal route, against spontaneous ones inferred from Y-doped HfO2 films: 12% off on 3 values (mark 20%). This met our marks. That polarisation, against √3 times the remanent one of (111) HfO2 films with Ce, Y or Zr: 2.1 times as large on 5 values (mark 20%); the changes are 46% off; 2 of 2 go the right way. This missed our marks. A remanent value counts only the part of a film that is polar and switches."], "members": [{"member": "n = 0 (Hf32O64)", "r²SCAN+rVV10": 53.9, "r²SCAN": 52.1, "PBEsol": 54.4, "LDA": 56.8}, {"member": "n = 1 (Hf31BaO63)", "r²SCAN+rVV10": 49.0, "PBEsol": 49.4, "LDA": 51.6}, {"member": "n = 2 (Hf30Ba2O62)", "note": "No value, as the reversed state relaxed to a structure nearer to the tetragonal phase."}]}, {"quantity": "the polarisation that reverses across the cation planes, in μC/cm²", "methods_and_checks": ["DFT, from structures that the learned potential PET-MAD proposed. Each semilocal functional has its own relaxations, and any other method is a single point on those of r²SCAN+rVV10. A film is a bulk cell, strained from its own composition's stress-free polar phase. The nearest checks against measurements follow, for r²SCAN+rVV10. The polarisation by the tetragonal route, against spontaneous ones inferred from Y-doped HfO2 films: 12% off on 3 values (mark 20%). This met our marks. That polarisation, against √3 times the remanent one of (111) HfO2 films with Ce, Y or Zr: 2.1 times as large on 5 values (mark 20%); the changes are 46% off; 2 of 2 go the right way. This missed our marks. A remanent value counts only the part of a film that is polar and switches."], "members": [{"member": "n = 0 (Hf32O64)", "r²SCAN+rVV10": 68.1, "r²SCAN": 69.3, "PBEsol": 67.7, "LDA": 67.4}, {"member": "n = 1 (Hf31BaO63)", "r²SCAN+rVV10": 64.8, "r²SCAN": 66.3, "PBEsol": 64.9, "LDA": 64.5}, {"member": "n = 2 (Hf30Ba2O62)", "r²SCAN+rVV10": 61.2, "r²SCAN": 62.9, "PBEsol": 61.6, "LDA": 61.0}], "agreement": {"margin": 0.3, "all methods": {"on_each_member's_sign": {"agree": 3, "disagree": 0}, "on_each_pair's_order": {"agree": 3, "disagree": 0}}, "r²SCAN against r²SCAN+rVV10": {"on_each_member's_sign": {"agree": 3, "disagree": 0}, "on_each_pair's_order": {"agree": 3, "disagree": 0}, "mean_difference": 1.47, "mean_absolute_difference_as_percent_of_the_mean_size": 2.3, "mean_absolute_difference_in_changes_between_members_as_percent_of_their_mean_size": 7.2}, "PBEsol against r²SCAN+rVV10": {"on_each_member's_sign": {"agree": 3, "disagree": 0}, "on_each_pair's_order": {"agree": 3, "disagree": 0}, "mean_difference": 0.0333, "mean_absolute_difference_as_percent_of_the_mean_size": 0.5, "mean_absolute_difference_in_changes_between_members_as_percent_of_their_mean_size": 11.6}, "LDA against r²SCAN+rVV10": {"on_each_member's_sign": {"agree": 3, "disagree": 0}, "on_each_pair's_order": {"agree": 3, "disagree": 0}, "mean_difference": -0.4, "mean_absolute_difference_as_percent_of_the_mean_size": 0.6, "mean_absolute_difference_in_changes_between_members_as_percent_of_their_mean_size": 7.2}}}]}